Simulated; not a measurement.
{"formula": "Rb2Tl2Te2Se", "space_group": "C2/m", "property": "relaxed structure and formation energy", "method": {"name": "r²SCAN+rVV10", "program": "our DFT code"}, "notes": ["A learned potential took the relaxation's first steps, and DFT finished it. No distortion of lower symmetry was looked for, except any that an order of spins or orbitals brings, so the crystal may be unstable against one.", "The values with spin–orbit coupling rest on a further run, with no atom moved. All the others leave it out. In our tests on six compounds, our DFT code and VASP differed by 0.01 eV per atom on average in the coupling's effect on the formation energy.", "The hull is built from a list of measured and predicted phases of these elements, in the same method. Most of those were relaxed by a learned potential and then loosely by DFT, which in a few left the potential's cell as it was.", "Without spin–orbit coupling, which lowers free atoms of Tl, Pb, Bi and Po, the cohesive energy is too high.", "The formation energy is relative to bcc Rb, hcp Tl, trigonal Te and trigonal Se.", "Our list of phases has no other structure of this formula, so none was compared."], "caution": "Some of these results are doubtful; see the notes after them.", "structure": {"cell": {"a": 15.952, "b": 4.659, "c": 8.974, "beta": 123.06}, "sites": [["Rb", "4i", 0.4573, 0, 0.2279], ["Tl", "4i", 0.1931, 0, 0.2898], ["Te", "4i", 0.1623, 0, 0.6126], ["Se", "2a", 0, 0, 0]], "relaxed_in": "r²SCAN+rVV10", "before_relaxation": {"source": "a calculated one from the Alexandria database", "space_group": "C2/m", "cell": {"a": 16.029, "b": 4.77, "c": 9.253, "beta": 122.89}, "sites": [["Rb", "4i", 0.4572, 0, 0.2243], ["Tl", "4i", 0.1937, 0, 0.2915], ["Te", "4i", 0.1613, 0, 0.6077], ["Se", "2a", 0, 0, 0]]}}, "values": {"formation_energy_eV_per_atom": -0.732, "energy_above_hull_meV_per_atom": 50, "cohesive_energy_eV_per_atom": 2.74, "band_gap_eV": 0.0, "states_at_fermi_level_per_eV_per_atom": 0.03, "unenhanced_sommerfeld_coefficient_mJ_per_K2_per_mol_of_atoms": 0.08, "density_g_per_cm3": 5.43, "volume_Å3_per_atom": 39.93, "magnetic_order": "none", "formation_energy_with_spin_orbit_eV_per_atom": -0.719, "band_gap_with_spin_orbit_eV": 0.0, "states_at_fermi_level_with_spin_orbit_per_eV_per_atom": 0.04, "dimensions_of_bonding": 3, "is_polar": false, "nearest_neighbours_Å": {"Tl–Se": 2.74, "Tl–Te": 3.05, "Rb–Se": 3.4}, "neighbours": {"Rb": "2 Se at 3.40 Å (86° apart) and 4 Te (2 at 3.75 and 2 at 3.96 Å) [distorted RbSe₂Te₄ trigonal prism]", "Tl": "1 Se at 2.74 Å and 3 Te (2 at 3.05 and 1 at 3.19 Å) [TlSeTe₃, with angles of 100, 102 and 124°]", "Te": "3 Tl (2 at 3.05 and 1 at 3.19 Å) and 4 Rb (2 at 3.75 and 2 at 3.96 Å)", "Se": "2 Tl at 2.74 Å (180° apart) and 4 Rb at 3.40 Å"}, "shortest_distances_of_other_pairs_Å": {"Tl–Tl": 3.94}, "lowest_mixture_of_other_formulas": [{"formula": "Tl5Te3", "space_group": "I4/mcm", "share_of_atoms": 0.381, "formation_energy_eV_per_atom": -0.338, "structure_is_from": "the Materials Project"}, {"formula": "Rb3TlSe3", "space_group": "P2_1/c", "share_of_atoms": 0.333, "formation_energy_eV_per_atom": -1.076, "structure_is_from": "Alexandria"}, {"formula": "Rb2Te2", "space_group": "Pbam", "share_of_atoms": 0.286, "formation_energy_eV_per_atom": -1.033, "structure_is_from": "the Materials Project"}], "energy_above_that_mixture_meV_per_atom": 50}, "notes_on_the_results": {"notes": ["The states at the Fermi level are averaged over about 0.1 eV. Its bands overlap so little that this average may be what gives it most of them, so they and the Sommerfeld coefficient are only rough.", "Through its 3 Te and 1 Se, Tl shares edges with 2 Tl, and corners with 3 Tl (Tl–Te/Se–Tl 100 to 180°). That count leaves out Rb.", "No moments survive from a start with parallel spins.", "Any gap is under 0.05 eV, as the valence and conduction bands touch or nearly do.", "With spin–orbit coupling any gap is at most 0.04 eV.", "Its bands, in r²SCAN+rVV10, touch or overlap only slightly, and that functional can close a real gap."], "on_the_method": {"known_error": "On compounds with a large volume per atom in our tests, it missed measured formation enthalpies by 0.06 eV per atom and volumes by 1.7% on average. Its competing phases and elements may have used any of our builds. Put on one zero, their energies agreed within 0.13 meV per atom in nine of ten, but about one magnetic run in fifty ended in another state."}}, "run_times": {"relaxation_and_ground_state": ["The learned potential PET-MAD, first guess at the structure, which DFT may not use (7 atoms): 12 s on 4 vCPUs (AMD EPYC).", "Our DFT code, r²SCAN+rVV10 single point, 3 runs (7 atoms): from 11 s (48 k-points, light settings) to 21 s (40 k-points, spin-polarised) on 4 vCPUs (Intel Xeon), summing to 49 s.", "Our DFT code, r²SCAN+rVV10 relaxation, 3 runs (7 atoms): from 11 s (80 k-points, 7 steps) to 14 s (135 k-points, 6 steps) on 16 vCPUs (Intel Xeon), summing to 36 s.", "Our DFT code, r²SCAN+rVV10 single point with band energies (7 atoms, 96 k-points, bands at 114 k-points): 11 s on 16 vCPUs (Intel Xeon).", "Our DFT code, r²SCAN+rVV10 single point with band energies, 2 runs (7 atoms, 96 k-points): 19 s (bands at 28 k-points) and 24 s (bands at 30 k-points) on 4 vCPUs (Intel Xeon).", "Our DFT code, r²SCAN+rVV10 single point with density of states (7 atoms, 80 k-points, 640-point k-mesh for the density of states): 18 s on 16 vCPUs (Intel Xeon).", "Our DFT code, r²SCAN+rVV10+SOC single point with density of states (7 atoms, 80 k-points, 640-point k-mesh for the density of states): 2.9 min on 16 vCPUs (Intel Xeon).", "Our DFT code, r²SCAN+rVV10+SOC single point with band energies (7 atoms, 80 k-points, bands at 12 k-points): 11 s on 16 vCPUs (Intel Xeon).", "Together these used 73 vCPU-minutes."]}}